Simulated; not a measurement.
{"formula": "CsCeCu2Cl8", "space_group": "C2/m", "property": "band gap", "method": {"name": "HSE06, without phonons or spin–orbit coupling", "program": "dft", "known_error": "In our tests on 44 magnetic insulators of 3d metals, HSE06 missed the measured gap, mostly an edge of absorption, by 0.7 eV on average, and was usually too wide."}, "notes": ["Whether the gap is direct is judged in the zone of the magnetic cell, which is twice as large as the crystal's primitive cell and folds its bands.", "The remaining notes are on the crystal's structure and ground state.", "r²SCAN binds monovalent Cu in halides too weakly against divalent Cu and the metal, by 0.3 to 0.5 eV for each Cu atom in our tests against measurement. So it makes the real CuCl, CuBr and CuI unstable, and halides with less Cu too stable.", "r²SCAN+U can choose the wrong magnetic order, or give one to a crystal that really has none."], "caution": "Some of these results are doubtful; see the notes after them.", "values": {"band_gap_eV": 2.18, "gap_type": "direct", "least_direct_gap_eV": 2.18, "sizes_of_the_largest_moments_within_atomic_spheres_μB": {"Ce": 0.99, "Cu": 0.67}}, "structure": {"cell": {"a": 9.448, "b": 7.499, "c": 10.855, "beta": 92.43}, "sites": [["Cs", "2a", 0, 0, 0], ["Ce", "2c", 0, 0, 0.5], ["Cu", "4i", 0.3864, 0, 0.7072], ["Cl", "4i", 0.2945, 0, 0.5122], ["Cl", "4i", 0.3413, 0, 0.901], ["Cl", "8j", -0.0008, 0.2287, 0.7016]], "relaxed_in": "r²SCAN+U (U = 1 eV on Ce)", "starting_structure": "a calculated one from the Alexandria database"}, "ground_state": {"method": "r²SCAN+U", "program": "dft", "energy_above_hull_meV_per_atom": 98, "band_gap_eV": 0.16, "magnetic_order": "antiferromagnetic"}, "notes_on_the_results": {"notes": ["HSE06's result is from a start with the d or f orbitals filled another way.", "From the usual start a spin shrank or turned over, and the run ended within 1 meV per atom of it, with no atom moved."]}, "run_times": {"this_property": ["HSE06 single point with band energies, 3 runs (24 atoms, 12 k-points, spin-polarised): from 20 min to 35 min (both of those: bands at 5 k-points) on 32 vCPUs (Intel Xeon), summing to 86 min.", "PBEsol+U single point, 2 runs (24 atoms, 4 k-points, spin-polarised): 28 s to 8.1 min each on 4 vCPUs (Intel Xeon).", "PBEsol+U search for the lowest filling of the orbitals (24 atoms, 4 k-points, spin-polarised, light settings): 5.2 min on 4 vCPUs (Intel Xeon).", "Together these used 47 vCPU-hours."]}}